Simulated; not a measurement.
{"formula": "Ni7AlSn2As2", "space_group": "I4/mmm", "property": "plasma frequency and Fermi velocity", "method": {"name": "r²SCAN", "program": "The DFT code and BoltzTraP2 26.3.1", "known_error": "In our tests on 28 metals, its plasma frequencies missed the measured ones by 13% in the median and were mostly too high, most of all in the magnets Fe and FeSn, at 1.7 and 2.6 times the measured."}, "notes": ["BoltzTraP2 interpolated the bands from 1907 irreducible k-points. The sums over the Fermi surface are at 300 K, without spin–orbit coupling. The plasma frequency is Drude's, unscreened. All electrons are taken to have one mean free path λ, which isn't calculated. Correlations that make electrons heavier are left out."], "structure": {"cell": {"a": 3.539, "c": 28.867}, "sites": [["Ni", "2a", 0, 0, 0], ["Ni", "4e", 0, 0, 0.1923], ["Ni", "8g", 0, 0.5, 0.0615], ["Al", "2b", 0, 0, 0.5], ["Sn", "4e", 0, 0, 0.2873], ["As", "4e", 0, 0, 0.1124]], "relaxed_in": "r²SCAN", "starting_structure": "a calculated one from the Alexandria database"}, "values": {"plasma_frequency_eV": 4.17, "rms_fermi_velocity_1e5_m_per_s": 5.05, "resistivity_times_mean_free_path_1e-16_ohm_m2": 15.8, "lowest_plasma_frequency_eV": 2.79, "highest_plasma_frequency_eV": 4.71, "resistivity_times_mean_free_path_along_best_axis_1e-16_ohm_m2": 12.6, "resistivity_times_mean_free_path_along_worst_axis_1e-16_ohm_m2": 32.9}, "ground_state": {"method": "r²SCAN", "program": "dft", "energy_above_hull_meV_per_atom": 76, "magnetic_order": "none"}, "notes_on_the_results": {"notes": ["The plasma frequency is 4.71 eV in the ab plane and 2.79 along c, with a root mean square of 4.17. On their own k-mesh, these sums have 0.39 states per eV and atom at the Fermi level.", "The resistivity times λ is 12.6 × 10⁻¹⁶ Ω m² in the ab plane and 32.9 along c, with a harmonic mean of 15.8."]}, "run_times": {"this_property": ["r²SCAN single point with band energies (12 atoms, 256 k-points, bands at 51 k-points): 31 s on 4 vCPUs (Intel Xeon).", "r²SCAN single point with band energies, 9 runs (12 atoms, 256 k-points): from 12 s (bands at 289 k-points) to 55 s (bands at 953 k-points) on 16 vCPUs, summing to 4.5 min.", "BoltzTraP2, band interpolation and Boltzmann transport, 5 runs (12 atoms): from 5 s (10 bands, 51 irreducible k-points) to 28 s (11 bands, 1,907 irreducible k-points) on 4 vCPUs (AMD EPYC), summing to 52 s.", "Together these used 78 vCPU-minutes."]}}